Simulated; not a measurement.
{"formula": "Rb4GaBr7", "space_group": "C2", "property": "orbital make-up of the electronic states", "method": {"name": "r²SCAN+rVV10, with Löwdin's projections of the states", "program": "our DFT code", "known_error": "In our tests on 61 crystals, our DFT code and VASP agreed within 0.05 eV on a centre and 1 point on a share nine times in ten, but another choice of orbitals often changes a share by 10 to 60% of itself, and typically moves a centre by 0.1 eV, or by 0.3 for an early metal's d and 0.7 for a metal's p."}, "notes": ["Our DFT code projects the states on free atoms' orbitals, made orthogonal by Löwdin's method, and our own script averages over energy, so counts and shares are approximate.", "A shell's centre is the mean energy of the middle 80% of its filled states, over all its element's atoms, and its marks are the means around their 10% and 90% points. Its count includes its share of the bonds, so a formally empty shell has one too.", "Energies are from the valence-band top, and states are counted down to −17 eV. A shell may have gaps between its marks, so its centre is a mean and needn't be a level. Weight in a distant band can pull a mark far out, and the centre too.", "The shares of the highest filled and the lowest empty state are means over any states that are degenerate with them. Those within 0.3 eV can differ, since a flatter band nearby can outweigh that state.", "The rest of the states lies in shells that aren't named, such as most elements' outer s, or in no orbital, as between the atoms. Most metals' empty p shells aren't projected on, so their neighbours' counts and shares take in part of that weight.", "These states are calculated without spin–orbit coupling, which would split Br 4p and Rb 4p.", "The remaining notes are on the crystal's structure and ground state.", "The gap of a halide in r²SCAN+rVV10 is typically 25 to 35% too narrow, by our tests."], "values": {"filled_shells": {"Rb 4p": {"electrons_per_atom": 6.0, "centre_eV": -9.49, "lower_mark_eV": -9.6, "upper_mark_eV": -9.4}, "Ga 4s": {"electrons_per_atom": 1.0, "centre_eV": -7.35, "lower_mark_eV": -15.0, "upper_mark_eV": -6.0}, "Ga 4p": {"electrons_per_atom": 1.6, "centre_eV": null, "lower_mark_eV": null, "upper_mark_eV": -2.9}, "Br 4p": {"electrons_per_atom": 5.6, "centre_eV": -1.43, "lower_mark_eV": -3.4, "upper_mark_eV": -0.3}}, "shares_within_0.3_eV_of_the_valence_band_top_percent": {"Br 4p": 97, "the rest": 2}, "shares_within_0.3_eV_of_the_conduction_band_bottom_percent": {"Ga 4s": 44, "Br 4p": 42, "the rest": 14}, "shares_of_the_highest_filled_state_percent": {"Br 4p": 98, "the rest": 2}, "shares_of_the_lowest_empty_state_percent": {"Ga 4s": 37, "Br 4p": 34, "the rest": 28}}, "structure": {"cell": {"a": 14.531, "b": 6.832, "c": 10.135, "beta": 118.89}, "sites": [["Rb", "4c", 0.1293, 0, 0.8153], ["Rb", "4c", 0.1446, 0.5075, 0.5046], ["Ga", "2a", 0, 0.5137, 0], ["Br", "2a", 0, 0.1745, 0], ["Br", "4c", 0.1009, 0.5038, 0.8221], ["Br", "4c", 0.1225, 0.0104, 0.4754], ["Br", "4c", 0.1398, 0.6959, 0.1774]], "relaxed_in": "r²SCAN+rVV10", "starting_structure": "a calculated one from the Alexandria database"}, "ground_state": {"method": "r²SCAN+rVV10", "program": "our DFT code", "energy_above_hull_meV_per_atom": 72, "magnetic_order": "none"}, "notes_on_the_results": {"notes": ["Part of Ga 4p lies far down, among the s bands, which pull its lower mark down to −14.7 eV, and can pull its centre too, which comes out at −6.62 eV, so neither is given as a value.", "The highest energy at which Rb 4p holds most of the states is −9.34 eV, and the next band begins 3.20 eV above that."]}, "run_times": {"this_property": ["Our DFT code, r²SCAN+rVV10 single point with density of states (12 atoms, 4×4×4 k-mesh, 9×9×9 k-mesh for the density of states): 51 s on 16 vCPUs (AMD EPYC)."]}}